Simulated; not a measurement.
{"film": "amorphous In–Ga–Zn oxide (In:Ga:Zn = 5:1:3)", "defect": "one H in an oxygen vacancy", "series": "Single H atoms in oxygen vacancies in amorphous In–Ga–Zn oxide (In:Ga:Zn = 5:1:3), from site to site", "method": "Plane-wave PAW DFT in our DFT code, at the one k-point (¼, ¼, ¼) and at the film's own fixed lattice. r²SCAN found the structures, with the middle of a smooth cutoff at 330 eV in the searches and then at 540 eV. HSE06, DD-PBE0 and HISS are single points at those structures, at 510 eV. DD-PBE0 has 1/ε∞ = 0.255 of exact exchange, by the film's calculated ε∞, and HISS is a double range-separated hybrid. An even number of electrons was relaxed without spin, and then tested for a lower magnetic state in r²SCAN, but in the hybrids only at saddles with a narrow gap. \"HSE06, relaxed\" is no single point, but has each structure converged again in HSE06. At each charge DFT relaxed starting structures about the site, and for a full shell that stayed there a learned potential proposed more. The lowest form at the site was taken, which needn't be the lowest in the cell. Where hops were searched, it then settled, step by step, into any lower minimum that it reaches with its electrons kept, either over less than 0.2 eV or, if that minimum is no hop away, by a way no higher than its lowest hop. Values are for the settled form unless they say otherwise. Only forms with the H on metal were searched, and a hydroxyl beside trapped electrons may lie lower. Further electrons count as the defect's if a metal within 4.2 Å of the H has a good share of them, so their trap may be a new bond beside it. Some starts at −1 moved metals or an O by 1 to 3 Å to make room for one, and how fast such a form arises is unknown. The learned potential followed up only the first round of those starts, and only where that gave a new or lower form. A formation energy has the Fermi level at the conduction edge, counts O from ½O₂ and H from ½H₂ at rest, and has Kumagai and Oba's correction for a charge's images. A level (q/q′) is the Fermi level at which those charges tie. Levels are counted from the same method's conduction edge in the perfect cell, with its atoms at rest, so a negative one is in the gap and a positive one in the band. That edge is at Γ, from a 2×2×2 mesh. Electrons that spread over more than a quarter of the atoms are the band's, and give no value. Atoms' shares and charges, lengths and harmonic wavenumbers are r²SCAN's. A free energy adds the ideal gas and three modes for each atom that comes or goes, and no other change in the film's vibrations or edges. To see whether the glass itself had relaxed, each full shell's form was undone, with any missing O put back in the best of up to 25 holes. A form one hop away wasn't, and may include such a gain. It's the end of one of the lowest few hops, and others may end lower. In, Ga and Zn count as bonded to O within 2.65, 2.35 and 2.5 Å, and to H within 2.45, 2.2 and 2.25. A bond to O is broken or made if it passes that by 0.15 Å on both sides. Coordinates are in Å from the O, the vacant site, the H or the middle of two H.", "film's_making": "The film is modelled by 6 cubic, periodic and stoichiometric cells of 168 atoms, with no surface and no hydrogen of their own. A learned potential cooled each from a melt, at 10 K/ps from 1,900 to 700 K, at no pressure. 2 more of this film's cells were dropped for beginning to crystallise. r²SCAN relaxed the cells to zero pressure, though a cube keeps a shear stress of about 1 GPa, and aged them: it put a vacancy (neutral, and +2) or a proton at each O, or a hydride beside each metal atom, relaxed, undid that and relaxed again, and kept any form that was over 0.04 eV lower with no O–O or metal–metal bond. A wider search can still find lower ones. A sputtered or ALD film isn't made so, and its structure may differ.", "known_errors": "At 34 sites r²SCAN's search was repeated with twice the effort and another seed. Of their 60 forms, 49 kept their energy within 0.05 eV. Seven came out lower, by up to 0.4 eV (about 30% of r²SCAN's gap), and four higher, by up to 0.75. Forms in five compositions were relaxed again in cells eight times as large, in r²SCAN at the lower cutoff and with no new search. Some bare vacancies then gave their electrons to the band, and fell by 0.4 to 1.5 eV (30% of r²SCAN's gap or more), so the small cell can hold forms that a film wouldn't. They were all three neutral ones whose filled level lay within 0.3 eV of the conduction edge, three of 13 from there to 0.7, and seven of nine at +1 within 0.6, but none of 13 deeper forms. With electrons kept at the defect, 39 levels moved by 0.05 eV (root mean square; 4% of that gap), and 81 formation energies by 0.06, but 20 others, in which more than five atoms move over 0.5 Å, by 0.18 (15%). At the same structures, 16 r²SCAN levels differed in VASP by 0.04 eV, and 40 formation energies by 0.07 (root mean squares; 3 and 5% of the gap). From each method's conduction edge, 29 levels lay on average 0.57 eV higher in r²SCAN than in the RPA with G₀W₀'s edge, and 0.40 higher in HSE06 (19 and 14% of G₀W₀'s gap). DD-PBE0's and HISS's differed from the RPA's by 2 and 5% of it (root mean squares), though their gaps are 17% wider. Those tests were made before starts that rearrange the film were added at −1. With about twice the starts, that form's energy then stayed within 0.05 eV at 11 of 16 sites, fell at two, by up to 0.7 eV (about half of r²SCAN's gap), and rose at three, by up to 0.5. In cells eight times as large, 20 forms with two electrons trapped beside one H were relaxed again too. Five of the nine whose filled level lay over r²SCAN's conduction edge or within 0.3 eV of it gave them to the band, but none of 11 deeper ones. With their electrons kept, their levels moved by 0.05 eV (root mean square; 3% of r²SCAN's gap). ", "lab_check": "We found no measured thermodynamic level or formation energy of this defect in an amorphous film, so those and their trends with composition are unchecked. In crystalline ZnO, r²SCAN makes H on an O site a shallow donor, as is observed. Five of hydrogen's harmonic wavenumbers in crystalline ZnO and In₂O₃ were 5.3% from measured ones in r²SCAN (root mean square, with the stretches' anharmonicity taken out), which just misses our bar of 5%. This defect's two were 8% low and 5% high. HSE06's gap of amorphous InGaZnO₄ is 21% under measured ones, and DD-PBE0's and HISS's are 8 to 9% over.", "cell": {"atoms": "In40 Ga8 Zn24 O96", "side_Å": 12.97, "film's_density_g/cm³": 6.31}, "site": "cell 2, site 135 (In4), an O that was chosen at random, apart from its cell's others", "that_O_in_the_perfect_film": {"its_metals_(and_how_many_O_each_has)": "In at 2.11 Å (5 O), In at 2.12 Å (5 O), In at 2.13 Å (5 O), In at 2.27 Å (6 O)", "Bader_charge_e": -1.29, "electron's_potential_energy_over_the_mean_at_O_eV": -0.34, "atoms_within_3.5_Å_xyz": "O 0.00 0.00 0.00; In -0.90 -0.95 1.66; In -0.52 2.01 0.42; In -0.15 -0.73 -2.00; In 2.23 0.32 0.31; O 1.73 0.60 -1.82; O -0.16 -2.64 0.52; O -1.31 1.24 2.20; O 1.46 2.19 1.16; O 0.69 -0.39 2.95; O -2.05 -1.64 -1.80; O -2.20 2.34 -0.81; Zn 1.64 -2.80 -0.69; Zn 0.70 2.10 -2.52; O -0.69 0.84 -3.23"}, "cell's_gap_eV": {"r²SCAN": 1.18, "HSE06": 2.23, "DD-PBE0": 2.97, "HISS": 3.12, "HSE06, relaxed": 2.28}, "calculated_static_permittivity_in_the_correction": 14.3, "charges": [{"charge": "+1", "starting_structures": "26", "hydrogen_is": "H on metal", "hydrogen": [{"nearest_O_Å": 2.533, "its_metals": "In at 1.89 Å (5 O), In at 1.93 Å (5 O), In at 2.31 Å (5 O)", "Bader_charge_e": -0.45}], "has_settled_at_another_O_site": {"its_metals_(and_how_many_O_each_has)": "Zn at 1.95 Å (4 O), In at 2.08 Å (5 O), In at 2.20 Å (6 O), In at 2.31 Å (5 O)", "Bader_charge_e": -1.28, "electron's_potential_energy_over_the_mean_at_O_eV": -0.1}, "from_the_chosen_site_Å": 1.48, "film's_change": {"furthest_move": "O by 1.48 Å", "move_over_0.5_Å": "10 O, 1 Zn and 4 In", "bonds_broken": "4 In–O and 2 Zn–O", "bonds_made": "7 In–O and 4 Zn–O"}, "atoms_within_3.5_Å_xyz": "H 0.00 0.00 0.00; In 0.27 -0.88 1.65; In 1.02 -0.71 -1.47; In 1.07 1.99 0.45; O 2.44 0.51 -0.44; O 0.20 1.24 2.24; O -0.77 -1.78 -1.74; O -2.02 -1.34 0.98; O -0.63 2.45 -0.69; O 1.21 -2.48 0.45; Zn -2.48 -1.24 -0.87; O 0.84 0.78 -2.94; O -2.73 0.66 -1.52; In -1.11 1.66 -2.63", "H's_wavenumbers_cm⁻¹": [1384, 1049, 880], "formation_energy_eV": {"r²SCAN": 2.87, "HSE06": 2.77, "DD-PBE0": 3.12, "HISS": 3.56, "HSE06, relaxed": 2.8}, "of_which_the_images'_correction_in_r²SCAN_eV": 0.08, "a_lower_form_one_hop_away": {"hop": "H moves among the metals", "barrier_in_r²SCAN_eV": 1.13, "formation_energy_eV": {"r²SCAN": 2.15, "HSE06": 2.05, "DD-PBE0": 2.38, "HISS": 2.58, "HSE06, relaxed": 2.09}}, "formation_energy_at_the_chosen_site,_before_it_settles_eV": {"r²SCAN": 3.06, "HSE06": 3.05, "DD-PBE0": 3.39, "HISS": 3.74, "HSE06, relaxed": 3.09}, "to_add_for_a_free_energy_eV": {"note": "Those two gases can't be in equilibrium together. In H₂, water sets a far lower potential for O, which wasn't calculated."}}, {"charge": "0", "starting_structures": "9, of which 6 gave electrons to the conduction band", "hydrogen_is": "H on metal", "hydrogen": [{"nearest_O_Å": 2.774, "its_metals": "In at 1.81 Å (3 O), In at 2.05 Å (4 O)", "Bader_charge_e": -0.42}], "trapped_electrons": {"of_the_highest_filled_level": "In with 3 O has 30% (and gains 0.53 e), In with 4 O has 6% (and gains 0.20 e)", "closest_of_those_metals": "In–In at 2.91 Å, against 3.41 in the perfect film"}, "from_the_chosen_site_Å": 0.9, "film's_change": {"furthest_move": "O by 2.56 Å", "move_over_0.5_Å": "3 O and 2 Zn", "bonds_broken": "4 In–O and 3 Zn–O", "bonds_made": "3 In–O, 1 Ga–O and 2 Zn–O"}, "trapped_electrons'_Kohn–Sham_level_eV": {"r²SCAN": -0.41, "HSE06": -1.0, "DD-PBE0": -1.7, "HISS": -1.64, "HSE06, relaxed": -0.99}, "formation_energy_eV": {"r²SCAN": 4.93, "HSE06": 4.81, "DD-PBE0": 4.83, "HISS": 5.17, "HSE06, relaxed": 4.8}}, {"charge": "−1", "starting_structures": "103, of which 75 gave electrons to the conduction band, 5 went to another place or bonding, 1 were passed over, as undoing such a form left the glass itself lower and 2 trapped their charge elsewhere in the film", "hydrogen_is": "H on metal", "hydrogen": [{"nearest_O_Å": 2.635, "its_metals": "In at 1.89 Å (3 O), In at 2.26 Å (4 O), In at 2.44 Å (5 O)", "Bader_charge_e": -0.48}], "trapped_electrons": {"of_the_highest_filled_level": "In with 3 O has 25% (and gains 0.81 e), In with 4 O has 8% (and gains 0.28 e)", "closest_of_those_metals": "In–In at 2.77 Å, against 3.41 in the perfect film"}, "from_the_chosen_site_Å": 0.56, "film's_change": {"furthest_move": "O by 2.69 Å", "move_over_0.5_Å": "4 O, 2 Zn and 1 In", "bonds_broken": "4 In–O and 3 Zn–O", "bonds_made": "3 In–O, 1 Ga–O and 2 Zn–O"}, "atoms_within_3.5_Å_xyz": "H 0.00 0.00 0.00; In -0.35 -0.81 1.67; In -0.01 2.17 0.63; In 0.36 -0.82 -2.27; O 0.45 -2.52 0.62; O -1.50 -1.57 -1.70; O 2.10 0.42 -1.74; O 1.94 1.64 1.12; In 2.98 0.16 0.26; O -1.74 2.50 -0.64; O -0.21 0.97 -3.14; O 1.16 -0.35 3.09; Zn 1.24 2.09 -2.34; O -3.12 -1.12 0.96", "H's_wavenumbers_cm⁻¹": [1104, 799, 598], "trapped_electrons'_Kohn–Sham_level_eV": {"r²SCAN": -0.25, "HSE06": -0.83, "DD-PBE0": -1.52, "HISS": -1.38, "HSE06, relaxed": -0.82}, "formation_energy_eV": {"r²SCAN": 5.0}, "of_which_the_images'_correction_in_r²SCAN_eV": 0.05, "to_add_for_a_free_energy_eV": {"note": "Those two gases can't be in equilibrium together. In H₂, water sets a far lower potential for O, which wasn't calculated."}}], "level_(+1/−1)_from_the_conduction_edge_eV": {"r²SCAN": 1.07, "HSE06": 0.92, "DD-PBE0": 0.6, "HISS": 0.53, "HSE06, relaxed": 0.89}, "that_level_with_the_lower_forms_one_hop_away_eV": {"r²SCAN": 1.43, "HSE06": 1.28, "DD-PBE0": 0.97, "HISS": 1.02, "HSE06, relaxed": 1.25}, "stable_charge_at_the_conduction_edge,_before_any_hop": {"r²SCAN": "+1", "HSE06": "+1", "DD-PBE0": "+1", "HISS": "+1", "HSE06, relaxed": "+1"}, "those_methods_agree_on_it": true, "formation_energy_of_this_site's_vacancy_with_no_H,_before_any_settling_elsewhere,_by_charge_eV": {"+2": {"r²SCAN": 2.99, "HSE06": 3.24, "DD-PBE0": 3.92, "HSE06, relaxed": 3.31}, "0": {"r²SCAN": 3.51, "HSE06": 3.26, "DD-PBE0": 3.31, "HISS": 3.96, "HSE06, relaxed": 3.24}}, "energy_of_filling_it_from_H₂,_for_each_H,_with_electrons_at_the_conduction_edge_eV": {"from charge 0 to +1": {"r²SCAN": -0.44, "HSE06": -0.2, "DD-PBE0": 0.08, "HISS": -0.22, "HSE06, relaxed": -0.15}, "from charge +2 to +1": {"r²SCAN": 0.07, "HSE06": -0.19, "DD-PBE0": -0.53, "HISS": -0.87, "HSE06, relaxed": -0.23}}, "notes": ["At charge +1, it settled outside the places or the bonding that were searched, and the values are for where it went.", "At charge 0, in r²SCAN, the highest filled level lies over the conduction edge or within 0.6 eV of it, so in a larger cell the band may take its electrons.", "At charge −1, in r²SCAN, the highest filled level lies over the conduction edge or within 0.3 eV of it, so in a larger cell the band may take its electrons.", "At charge −1, a start whose charge was trapped further off, and so doesn't count as this defect's, lay 0.7 eV lower in the search.", "At charge −1, a start in which the vacancy or its H went to another place or bonding lay 0.6 eV lower in the search."], "note_on_the_runs": "A run of rough relaxations has up to four, with the time of all and the steps of the longest.", "run_times": ["rough r²SCAN relaxations of a search, in our DFT code, 21 runs (168 atoms): 31 to 784 s each on 8 vCPUs (AMD EPYC, Intel Xeon).", "relaxations with a learned potential, and not DFT (168 atoms): 8 s on one shared H100.", "rough r²SCAN relaxations of a search, in our DFT code, 55 runs (168 atoms): 109 to 1,969 s each on 4 vCPUs (AMD EPYC, AMD EPYC 9755, Intel Xeon).", "r²SCAN relaxation and single point, in our DFT code, 6 runs (168 atoms): 244 to 669 s each on 8 vCPUs (AMD EPYC, AMD EPYC 9755, Intel Xeon).", "single points in HSE06, DD-PBE0, HISS, with the search for lower states, in our DFT code, 3 runs (168 atoms): 39 to 97 s each on one H100.", "HSE06 relaxation and single point, in our DFT code, 3 runs (168 atoms): 24 to 59 s each on one H100.", "single points in HSE06, DD-PBE0, HISS, with the search for lower states, in our DFT code, 3 runs (168 atoms): 38 to 52 s each on one H200.", "HSE06 relaxation and single point, in our DFT code, 3 runs (168 atoms): 25 to 41 s each on one H200.", "r²SCAN force constants by finite differences, in our DFT code, 3 runs (168 atoms): 268 to 300 s each on 8 vCPUs (AMD EPYC, AMD EPYC 9755).", "the molecule O₂ in each method, in our DFT code (2 atoms): 43 s on one H200.", "the molecule H₂ in each method, in our DFT code (2 atoms): 44 s on one H200.", "single points in r²SCAN, HSE06, DD-PBE0, HISS, with the search for lower states, in our DFT code (168 atoms): 128 s on one H200.", "single points in HSE06, with the search for lower states, in our DFT code (168 atoms): 43 s on one H200."]}